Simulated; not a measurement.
{"molecule": "Hf(OtBu)3", "what": "The cross section and rate for the ionisation of tris(tert-butoxo)hafnium by electrons, with its polarisability, in the gas", "formula": "C12H27HfO3", "ligands": {"OtBu": "tert-butoxo"}, "about": "Each species is calculated as one molecule in vacuum, in its lowest form found. Molecules are chosen to fill series, and some have never been made.", "series": ["The ions of M(OtBu)3, in the gas", "The ions of HfX3, in the gas", "The ions of HfCl₃₋ₙ(OtBu)ₙ, in the gas", "The ions of Hf(OtBu)ₙ, in the gas"], "method": {"structure": "The lowest form found of the neutral, a doublet, from starts that the learned potential OrbMol-v2 proposed. It was relaxed in ωB97X-D3(BJ), in PySCF.", "cross_section": "The binary-encounter-Bethe (BEB) model of Kim and Rudd (Phys. Rev. A 50, 3954), a formula with no fitted constant, on the binding and kinetic energies of Hartree–Fock orbitals from PySCF 2.15.1. Those are in def2-TZVP. The level with the largest share (100%) of the orbital that ωB97X-D3(BJ)'s ion lacks is moved to ωB97M-V's vertical ionisation energy, as is any that lies above that, and the others keep Hartree–Fock's energies, which are often too deep. The rates depend strongly on those levels, so they're rougher than the peak. It's the total over all the ions that a collision gives, but leaves out excitation followed by autoionisation. Orbitals of like energies are listed together. Atoms beyond Ne have that basis uncontracted, and SBKJC core potentials, after Huo and Kim (Chem. Phys. Lett. 319, 576). Ionisation from those cores is left out.", "on_G₀W₀'s_levels": "The same sum, on ωB97X-D3(BJ)'s orbitals in that basis, with their binding energies from PySCF's G₀W₀ (density-fitted, by analytic continuation), and with no level moved. Each estimates a band of the photoelectron spectrum, without spin–orbit coupling, though beyond about 20 eV a real band often breaks up into satellites. Levels that DFT puts deeper than 40 eV only keep DFT's energies, and are marked so. A level's make-up is Löwdin's, in the free atoms' orbitals. Each spin has levels of its own, which only roughly stand for the ion's multiplets.", "dipole_and_polarisability": "ωB97M-V without its VV10 term, in PySCF, with all electrons in x2c-TZVPPall and diffuse functions. The polarisability is the electronic part alone, from the dipole in small static fields."}, "checks_against_measurements": ["On 1 measured peak cross section of a transition metal's compound, BEB on Hartree–Fock's levels is off by 0.30 Å² (2.0%), but that is too few to judge. BEB on G₀W₀'s levels is off by 9.7%.", "The rates, and the cross sections away from the peak, aren't checked.", "On 23 measured first photoelectron bands of transition metals' compounds (mostly closed shells), G₀W₀ is off by a mean of 0.25 eV (2.6%) and at most 0.7 eV, which passes the limit of 5% that was set beforehand. Their deeper levels aren't checked.", "On 16 measured polarisabilities (of hydrides, halides, three metallocenes and OsO4), ωB97M-V is off by a mean of 0.31 Å³ (3.6%), which passes the limit of 6% that was set beforehand, as do its trends. It had no case like this one, so this counts as unchecked."], "vertical_ionisation_energy_eV": {"ωB97M-V": 5.91, "PBE0-D3(BJ)": 5.94, "r²SCAN-D4": 6.01, "B2GP-PLYP-D3(BJ)": 5.84}, "Hartree–Fock_orbitals_[binding_eV,kinetic_eV,electrons]": [[6.8, 21.9, 1, "moved to the ionisation energy"], [11.3, 51.8, 4], [11.6, 47.7, 8], [13.5, 36.9, 12], [13.8, 28.4, 6], [14.3, 38.6, 6], [14.9, 29.2, 12], [16.6, 30.9, 12], [17.2, 35.5, 6], [20.4, 44.5, 6], [25.3, 34.8, 12], [28.4, 42.7, 6], [35.2, 67.7, 5], [35.8, 68.4, 1], [43.2, 44.4, 1], [44.7, 43.2, 5], [80.7, 33.1, 2], [305.5, 435.9, 24], [558.4, 794.4, 6]], "BEB_cross_section_Å²": {"8 eV": 0.618, "10 eV": 1.12, "12 eV": 1.71, "15 eV": 4.35, "20 eV": 12.6, "30 eV": 25.4, "50 eV": 36.6, "70 eV": 39.5, "100 eV": 38.9, "200 eV": 31.4, "500 eV": 18.7, "1000 eV": 11.4}, "its_peak": {"eV": 78, "Å²": 39.6}, "BEB_rate_coefficient_for_Maxwellian_electrons_m³_per_s": {"kT = 2 eV": {"value": 1.6e-15, "with_the_methods'_highest_and_lowest_ionisation_energies": [1.6e-15, 1.7e-15]}, "kT = 3 eV": {"value": 8.7e-15, "with_the_methods'_highest_and_lowest_ionisation_energies": [8.4e-15, 8.9e-15]}, "kT = 5 eV": {"value": 4.9e-14, "with_the_methods'_highest_and_lowest_ionisation_energies": [4.8e-14, 4.9e-14]}, "kT = 10 eV": {"value": 2.6e-13, "with_the_methods'_highest_and_lowest_ionisation_energies": [2.5e-13, 2.6e-13]}}, "on_G₀W₀'s_levels": {"G₀W₀_levels_[binding_eV,kinetic_eV,electrons,make-up]": [[6.0, 22.4, 1, "55% Hf 5d, 41% Hf 6s"], [9.7, 58.4, 2, "68% O 2p, 24% C 2p"], [9.9, 54.3, 2, "64% O 2p, 25% C 2p"], [10.3, 51.4, 8, "51% O 2p, 32% C 2p"], [12.4, 36.5, 12, "53% C 2p, 29% H 1s"], [13.1, 29.1, 6, "57% C 2p, 42% H 1s"], [13.1, 41.2, 4, "44% C 2p, 26% H 1s"], [13.4, 38.4, 2, "46% C 2p, 27% H 1s"], [13.9, 29.0, 12, "56% C 2p, 32% H 1s"], [15.3, 30.0, 12, "63% C 2p, 22% H 1s"], [15.8, 35.8, 6, "52% C 2p"], [18.1, 46.4, 4, "24% C 2p, 22% C 2s"], [18.4, 45.8, 2, "27% O 2p, 21% C 2s"], [22.3, 35.7, 12, "47% C 2s, 32% H 1s"], [24.5, 44.7, 6, "49% C 2s"], [29.7, 67.2, 6, "56% O 2s"], [39.1, 44.0, 1, "99% Hf 5p"], [40.5, 42.9, 5, "94% Hf 5p", "DFT's"], [72.4, 33.5, 2, "98% Hf 5s", "DFT's"], [279.6, 435.5, 24, "99% C 1s", "DFT's"], [522.2, 793.8, 6, "100% O 1s", "DFT's"]], "BEB_cross_section_Å²": {"8 eV": 0.586, "10 eV": 1.11, "12 eV": 2.5, "15 eV": 6.81, "20 eV": 17.0, "30 eV": 31.4, "50 eV": 43.3, "70 eV": 45.9, "100 eV": 44.7, "200 eV": 35.6, "500 eV": 20.9, "1000 eV": 12.7}, "its_peak": {"eV": 74, "Å²": 45.9}, "BEB_rate_coefficient_for_Maxwellian_electrons_m³_per_s": {"kT = 2 eV": 2e-15, "kT = 3 eV": 1.1e-14, "kT = 5 eV": 6.5e-14, "kT = 10 eV": 3.2e-13}, "agreement": "Its first level, at 5.96 eV, is 1% above ωB97M-V's vertical ionisation energy. Its peak is 16% above that on Hartree–Fock's levels, and its rate at kT = 3 eV is 32% above theirs."}, "in_ωB97M-V": {"dipole_moment_D": 0.64, "mean_polarisability_Å³": 32.0}, "atoms_in_ωB97X-D3(BJ)_Å": "Hf 0.000 0.000 0.000; C 1.604 -2.806 -2.611; C 0.240 -2.112 -2.569; C 0.032 -1.251 -3.819; C -0.886 -3.140 -2.426; O 0.212 -1.264 -1.439; H 1.757 -3.396 -1.694; H 1.678 -3.482 -3.478; H 2.409 -2.058 -2.680; H 0.828 -0.494 -3.894; H -0.937 -0.730 -3.764; H 0.046 -1.866 -4.733; H -1.860 -2.631 -2.368; H -0.903 -3.832 -3.283; H -0.747 -3.728 -1.505; C -1.704 -2.349 2.847; C -0.908 -1.054 3.034; C -1.795 0.048 3.620; C 0.313 -1.295 3.927; O -0.449 -0.628 1.767; H -2.563 -2.173 2.180; H -1.066 -3.123 2.394; H -2.082 -2.726 3.811; H -2.177 -0.234 4.614; H -1.222 0.984 3.719; H -2.654 0.237 2.956; H 0.009 -1.631 4.931; H 0.962 -2.066 3.481; H 0.898 -0.368 4.029; C -1.777 3.657 -0.108; C -0.522 3.182 -0.846; C 0.679 4.064 -0.492; C -0.755 3.167 -2.360; O -0.236 1.863 -0.428; H -2.628 3.000 -0.347; H -2.041 4.687 -0.395; H -1.611 3.628 0.980; H 1.583 3.695 -1.000; H 0.859 4.043 0.594; H 0.506 5.109 -0.798; H -1.600 2.505 -2.606; H -0.980 4.176 -2.739; H 0.141 2.790 -2.877", "run_times": ["ωB97X-D3(BJ) relaxations of a neutral species, with its vibrations, and its single points in four functionals and with spin–orbit coupling, and its ions at that structure, its Hartree–Fock orbitals and its dipole in small fields, in PySCF (43 atoms): 4,896 s on 32 vCPUs (AMD EPYC).", "ωB97X-D3(BJ) single points of a neutral and its cation, with the neutral's Hartree–Fock orbitals and G0W0 levels, in PySCF (43 atoms): 2,848 s on 32 vCPUs (AMD EPYC)."]}